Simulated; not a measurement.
{"formula": "Sr4CaGe3", "space_group": "I4/mcm", "property": "optical response and colour of a metal", "method": {"name": "r²SCAN", "program": "dft", "known_error": "In our tests on 21 metals, its reflectance near 633 nm missed the measured one by 4 percentage points in the median, but by 19 to 28 in copper, TiN and AuAl₂, and in an earlier test by 38 in VN."}, "notes": ["The spectrum is that of independent particles, without local fields or spin–orbit coupling. The free electrons' damping isn't calculated, but taken as 0.1 eV. The transitions between bands are smeared by 0.1 eV, and their lifetimes, which would smooth peaks and dips, are left out.", "A reflectance is a flat surface's at normal incidence, and the colour is that of its mirror reflection in daylight. They and ε are means over polarisations. The film is free-standing and has that mean ε, and the sunlight is AM1.5G. The sphere is far smaller than the wavelength, and a value for a range is a mean over photon energy."], "caution": "Some of these results are doubtful; see the notes after them.", "structure": {"cell": {"a": 7.997, "c": 15.946}, "sites": [["Sr", "16l", 0.1804, 0.6804, 0.1383], ["Ca", "4c", 0, 0, 0], ["Ge", "4a", 0, 0, 0.25], ["Ge", "8h", 0.3841, 0.8841, 0]], "relaxed_in": "r²SCAN", "starting_structure": "a calculated one, made by putting other elements into a structure from the Materials Project or the Crystallography Open Database and relaxing it with the learned potential PET-OMat"}, "values": {"unscreened_plasma_energy_of_free_electrons_eV": null, "polarisation_of_plasmon_and_onset": "none, as they are those of the mean ε", "lowest_plasmon_eV": null, "interband_onset_eV": null, "reflectance_percent": {"450 nm": 50, "550 nm": 50, "633 nm": 40, "650 nm": 40}, "permittivity_at_633_nm": {"ε1": 15, "ε2": 11}, "interband_ε2": {"0.5 eV": 2.6, "0.75 eV": 5.4, "1 eV": 8.7, "1.25 eV": 7.8, "1.5 eV": 9.7, "2 eV": 11, "3 eV": 11, "5 eV": 5.1}, "colour_CIELAB": {"L*": 75, "a*": -7, "b*": -2, "C*": 7}, "sunlight_absorbed_by_an_opaque_piece_percent": 58, "daylight_through_a_10_nm_film_percent": 23, "width_of_hyperbolic_range_eV": 0.0, "absorption_of_a_small_sphere_in_water_um2_per_um3": {"400 to 700 nm": 13, "700 to 1350 nm": 3.5}, "mean_interband_ε2_from_800_to_2500_nm": 7.1}, "ground_state": {"method": "r²SCAN", "program": "dft", "energy_above_hull_meV_per_atom": 12, "magnetic_order": "none"}, "notes_on_the_results": {"notes": ["In this method it is a semimetal, whose few free carriers depend on how the Fermi level is smeared. Their plasma energy comes out about 0.5 eV (0.6 across c and 0.5 along c), which is too rough to count as a value, and the plasmon gets none either.", "Up to 8 eV, the mean ε₂ of the transitions between bands has a local peak of 23 at 2.3 eV. It is already over 1 at 0.3 eV, the lowest energy that is looked at, so no onset is given.", "At 633 nm, depending on the polarisation, it reflects 37% across c and 46% along c, a contrast of 9 points.", "The absorption of a small sphere of it in water has no strong, clear peak between 0.5 and 5 eV, but rises to 85 μm² per μm³ by 5 eV. The sphere's plasmon needs ε₁ near −3.5 and a small ε₂.", "From 2.42 eV to 3.04 eV, ε₁ is negative for one polarisation and positive for another, and that is the widest of several such stretches. But to count as hyperbolic it has to be larger in size than ε₂ in both, and no such range is 0.05 eV wide. Within that stretch it comes nearest at 2.72 eV, where ε is 1.3 + 13i across c and −4.1 + 20i along c.", "The remaining notes are on the crystal's structure and ground state.", "The ground state's bands, in r²SCAN, touch or overlap only slightly, and that functional can close a real gap."]}, "run_times": {"this_property": ["r²SCAN single point with independent-particle optics (16 atoms, 147 k-points, 279 bands, k·p interpolation between the k-points): 4.5 min on 4 vCPUs (AMD EPYC)."]}}